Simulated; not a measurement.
{"film": "amorphous In–Ga oxide (In:Ga = 1:1)", "defect": "one added F", "series": "Added F atoms in amorphous In–Ga oxide (In:Ga = 1:1), from site to site", "method": "Plane-wave PAW DFT in our DFT code, at the one k-point (¼, ¼, ¼) and at the film's own fixed lattice. r²SCAN found the structures, with the middle of a smooth cutoff at 330 eV in the searches and then at 540 eV. HSE06, DD-PBE0 and HISS are single points at those structures, at 510 eV. DD-PBE0 has 1/ε∞ = 0.275 of exact exchange, by the film's calculated ε∞, and HISS is a double range-separated hybrid. An even number of electrons was relaxed without spin, and then tested for a lower magnetic state in r²SCAN, but not in the hybrids. \"HSE06, relaxed\" is no single point, but has each structure converged again in HSE06. At each charge DFT relaxed starting structures about the site. Where a first round of those gave a form of the wanted sort, with an even number of electrons, a learned potential proposed more. The lowest form of that sort was taken, which needn't be the lowest in the cell. Where hops were searched, it then settled, step by step, into any lower minimum that it reaches with its charge kept, either over less than 0.2 eV or, if that minimum is no hop away, by a way no higher than its lowest hop. The film wasn't annealed about it. Only the ion F⁻ was searched, between the film's atoms or in the place of an O that it pushes out. The first starts lay within about 3.5 Å of the chosen O, and were followed wherever they relaxed to. A formation energy has the Fermi level at the same method's conduction edge, counts F from ½F₂ at rest, and has Kumagai and Oba's correction for a charge's images. The edges are from a 2×2×2 mesh through Γ. Electrons that spread over more than a quarter of the atoms are the band's, and give no value. Atoms' charges and spins, lengths and harmonic wavenumbers are r²SCAN's, the last with all but the defect's own atoms held. A free energy adds the ideal gases, those atoms' modes and an O₂'s spin states, less the chosen O's three modes for each O of the film that those atoms include or replace, and no other change in the film's vibrations or edges. To see whether the glass itself had relaxed, each of r²SCAN's forms was undone and relaxed, which can miss a gain. A form one hop away wasn't, and may include one. It's the end of a hop that was recorded, and others may end lower. In, Ga and Zn count as bonded to O, F or N within 2.65, 2.35 and 2.5 Å, and to Cl within 0.35 more. Two anions are bonded within 2.1 Å, or 2.3 with Cl. A metal's count of O leaves out an added O₂. Its bond to O is broken or made if it passes that length by 0.15 Å on both sides. Coordinates are in Å from the middle of the defect's anions, or from the O that has most of a lone hole, as are a form's distances to the chosen site and to other forms. The film's change leaves out any atom that is added or taken out, with its bonds.", "film's_making": "The film is modelled by 8 cubic, periodic and stoichiometric cells of 180 atoms, with no surface and no hydrogen of their own. A learned potential cooled each from a melt, at 10 K/ps from 1,900 to 700 K, at no pressure. r²SCAN relaxed the cells to zero pressure, though a cube keeps a shear stress of about 1 GPa, and aged them: it put a vacancy (neutral, and +2) or a proton at each O, or a hydride beside each metal atom, relaxed, undid that and relaxed again, and kept any form that was over 0.04 eV lower with no O–O or metal–metal bond. A wider search can still find lower ones. A sputtered or ALD film isn't made so, and its structure may differ.", "known_errors": "At 30 sites of ten such defects in three compositions, r²SCAN's search was repeated with up to twice the starts and other random shakes. Of their 55 forms, 51 kept their energy within 0.05 eV. The other four differed by 0.3 to 0.5 eV (20 to 35% of r²SCAN's mean gap), two each way, so a search can miss a lower form. In cells four times as large, relaxed again in r²SCAN at the lower cutoff and with no new search, 55 formation energies moved by 0.13 eV, and 39 levels by 0.12 (root mean squares; both about 9% of that gap). Those of charged added O, of two holes and of two trapped electrons moved by up to 0.5. At the same structures, 16 r²SCAN levels differed in VASP by 0.04 eV, and 47 formation energies by 0.08 (root mean squares; 3 and 6% of that gap).", "lab_check": "No energy or level of this defect in an amorphous film was compared with a measurement, so those and their trends with composition are unchecked. In crystals, the enthalpies of making ZnF₂ and GaF₃ from their metals' oxides and F₂, with O₂ given off, were compared with measured ones, at 298 K and with r²SCAN's harmonic modes. HSE06's were 2.5% off (0.05 eV for each F; a root mean square), within our bar of 0.2 eV, r²SCAN's and DD-PBE0's 3%, and HISS's 6%. HSE06's gap of amorphous InGaZnO₄ is 21% under measured ones, and DD-PBE0's and HISS's are 8 to 9% over.", "cell": {"atoms": "In36 Ga36 O108", "side_Å": 13.21, "film's_density_g/cm³": 6.02}, "site": "cell 5, site 122, an O that was chosen at random, apart from its cell's others", "cell's_gap_eV": {"r²SCAN": 1.53, "HSE06": 2.55, "DD-PBE0": 3.49, "HISS": 3.51, "HSE06, relaxed": 2.64}, "calculated_static_permittivity_in_the_correction": 12.9, "charges": [{"charge": "−1", "starting_structures": "45", "it_is": "a fluoride ion", "its_anions": [{"atom": "F", "its_metals_(and_how_many_O_each_has)": "Ga at 1.96 Å (5 O), Ga at 1.96 Å (4 O)", "Bader_charge_e": -0.81}], "from_the_chosen_site_Å": 2.89, "film's_change": {"furthest_move": "O by 0.64 Å", "move_over_0.5_Å": "1 O and 1 In", "bonds_broken": "1 In–O", "bonds_made": "1 In–O"}, "atoms_within_3.5_Å_xyz": "F 0.00 0.00 0.00; Ga -1.46 -0.35 1.25; Ga 1.87 -0.54 -0.26; O 1.59 0.36 -1.94; O -1.61 -2.03 0.07; O -2.48 0.83 0.09; In 0.38 2.11 -1.61; O 2.27 0.01 1.44; O 0.70 2.63 0.32; O 1.42 -2.34 -0.17; O -0.86 1.14 2.36; O -0.29 -1.76 2.25; O -1.18 1.07 -2.45; Ga -0.13 -2.98 0.66; In -1.32 2.62 1.01; In -0.02 -0.50 -3.26", "its_own_atoms'_wavenumbers_cm⁻¹": [464, 290, 239], "formation_energy_eV": {"r²SCAN": -2.76, "HSE06": -2.67, "DD-PBE0": -3.1, "HISS": -3.2, "HSE06, relaxed": -2.71}, "of_which_the_images'_correction_in_r²SCAN_eV": 0.1, "to_add_for_a_free_energy_eV": {"against": "1 bar of F₂", "100 °C": 0.34}}], "note_on_the_runs": "A run of rough relaxations has up to four, with the time of all and the steps of the longest.", "run_times": ["rough r²SCAN relaxations of a search, in our DFT code, 13 runs (180 to 181 atoms): 114 to 1,694 s each on 4 vCPUs (AMD EPYC, Intel Xeon).", "relaxations with a learned potential, and not DFT (181 atoms): 8 s on one shared H100.", "r²SCAN relaxation and single point, in our DFT code, 3 runs (180 to 181 atoms): 174 to 322 s each on 8 vCPUs (AMD EPYC).", "single points in HSE06, DD-PBE0, HISS, with the search for lower states, in our DFT code (181 atoms): 42 s on one H100.", "HSE06 relaxation and single point, in our DFT code (181 atoms): 24 s on one H100.", "r²SCAN force constants by finite differences, in our DFT code, 2 runs (180 to 181 atoms): 245 to 284 s each on 8 vCPUs (AMD EPYC).", "the molecule F₂ in each method, with its modes, in our DFT code (2 atoms): 213 s on 8 vCPUs (Intel Xeon).", "rough r²SCAN relaxations of a search, in our DFT code (180 atoms): 52 s on 8 vCPUs (AMD EPYC).", "single points in HSE06, DD-PBE0, HISS, with the search for lower states, in our DFT code (180 atoms): 41 s on one H200.", "HSE06 relaxation and single point, in our DFT code (180 atoms): 33 s on one H200.", "single points in r²SCAN, HSE06, DD-PBE0, HISS, with the search for lower states, in our DFT code (180 atoms): 144 s on one H200.", "single points in HSE06, with the search for lower states, in our DFT code (180 atoms): 40 s on one H200."]}